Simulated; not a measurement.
{"material": "amorphous SiO₂/largely crystalline HfO₂ with an oxide layer of Al", "family": "dipole layers between amorphous silica and largely crystalline hafnia", "design": {"dopant": "Al", "codopant": null, "share": 50}, "added_cations_1e14_per_cm2": {"Al": 7.26}, "method": "Learned potentials made this structure. NEP89 quenched the two films, and PET-MAD relaxed them, and then, with every mass set to 25 u, melted the middle of the stack at 5000 K, held it at 3200 K for 4.5 ps, cooled it to 1400 K in 9 ps and then to 100 K, and relaxed it. r²SCAN at 500 eV (PAW, Γ point, dipole correction) then relaxed it for up to 12 steps, towards 0.12 eV/Å. Atoms tagged 0 stayed where the potentials put them, and those tagged 2 moved as one body. The undoped stacks' and crystalline oxides' values were calculated beforehand in the DFT code, with the same PAW files. A threshold shift is the vacuum step of a blank, which is the same stack with a layer of HfO₂, less this stack's.", "check_against_measurements": "This method missed its check: for six elements, differences between mean shifts were 0.32 V off, where 0.25 was allowed and predicting no change gives 0.44. That supports a large change's direction, and not its size. The other quantities are unchecked. Measured with Al alone, in other stacks: +40 mV for each 10¹⁴/cm² (Suarez-Segovia et al., IEEE Electron Device Letters), and +0.12 V for 0.56 nm of its oxide (Zheng et al., IEEE Transactions on Electron Devices, 2022).", "limits": "There is no silicon channel, gate metal or fixed charge, and the layer was put at the interface by hand. The potentials have no explicit long-range electrostatics. PET-MAD's energies favour large dipoles more than r²SCAN's do, so it probably exaggerates differences between layers. The slab's free faces can set its gap. The melt's height is fixed by an assumed volume for each oxide, which the added thickness mostly repeats.", "note": "This is one small glass. Its step scatters from glass to glass by 0.6 to 1.2 V, depending on the layer, so only the mean of many is a prediction. A state's shares are as the DFT code divides it among the atoms, and another division would give other shares.", "zero_of_the_shifts": "The blank only adds HfO₂ to HfO₂, which should shift nothing, yet its vacuum step lies 0.26 ± 0.05 V from that of the stack with no layer, for an unknown cause. So the zero of these shifts is unsure by about that much, and those from the blank were mostly more negative than the measured ones.", "threshold_shift_of_all_cells_V": {"mean": 0.183, "standard_error": 0.08, "cells": 128, "mean_from_the_stack_with_no_layer": 0.448}, "r2SCAN": {"vacuum_step_hafnia_less_silica_eV": -1.742, "slab_gap_eV": 4.15, "highest_filled_state_shares": {"O": 0.93, "Si": 0.0, "Hf": 0.05, "Al": 0.02}, "lowest_empty_state_shares": {"O": 0.44, "Si": 0.0, "Hf": 0.54, "Al": 0.01}, "threshold_shift_V": -0.644, "largest_force_left_eV_per_angstrom": 0.11, "dopants": {"Al": {"effective_coordination_number": 4.27, "oxygen_bond_angstrom": 1.797, "share_of_its_oxygens_on_Si": 0.39, "share_of_its_oxygens_on_Hf": 0.68}}, "Si_O_Si_bridges": 41, "oxygens_on_one_Si": 14, "O_O_bonds": 0}, "structure_from_the_learned_potentials": {"cell_angstrom": [10.5, 10.5, 29.0], "elements": "O Si Si Si O O O Si O O O Si Si O Si O Si Si Si O Si O O Si O O O Si Si O O O O O Si O O Si O O Si O O O O Si O O Si O O O O Si O Si O O O Si Si O O Si O O O O O O O O Hf O O Hf O O O O Hf O O Hf Hf O Hf O O O Hf O Hf O O O O O Hf O Hf O O O Hf O O Hf O O Hf Hf O O Hf O O O O Hf Hf O O O O Hf O Hf O O Hf O O O Hf O O O Hf O Hf O O Hf Al Al Al Al O Al O O O O Al O O Al O Al O O O O", "tags": "11100011111001000110111001011001110001011000001100101011000001110010000121212211121221122211111221212111221211112122221122111122221211222222112111111111111111111111", "positions_angstrom": [[3.488, 3.32, 12.67], [4.244, 4.266, 11.673], [6.381, 7.394, 9.424], [1.159, 3.825, 6.23], [6.919, 7.622, 6.246], [6.469, 1.469, 6.468], [10.177, 4.025, 10.124], [9.454, 2.721, 10.787], [1.935, 1.136, 12.853], [7.909, 0.335, 11.578], [10.35, 7.087, 13.255], [8.874, 3.632, 6.556], [10.361, 4.846, 8.731], [9.389, 6.027, 17.884], [3.841, 4.795, 6.034], [1.033, 4.197, 7.817], [7.846, 0.888, 7.145], [7.307, 1.069, 10.264], [4.704, 9.937, 10.17], [4.77, 3.497, 5.635], [6.895, 5.553, 11.924], [10.022, 1.312, 10.178], [2.052, 9.166, 13.242], [8.081, 8.376, 7.13], [1.217, 0.791, 8.467], [8.328, 5.358, 12.517], [1.856, 8.238, 7.648], [0.335, 8.831, 17.958], [0.396, 0.051, 9.628], [8.982, 2.022, 6.849], [10.392, 9.069, 9.1], [3.756, 5.812, 12.099], [5.483, 8.51, 10.178], [6.203, 1.491, 16.102], [2.26, 1.358, 7.364], [3.602, 4.779, 7.633], [3.718, 9.927, 8.858], [9.833, 2.904, 14.028], [2.317, 4.683, 5.442], [7.853, 2.627, 10.451], [3.662, 9.575, 13.122], [7.567, 8.204, 8.689], [1.594, 2.268, 6.216], [10.159, 4.002, 5.604], [4.715, 6.122, 5.712], [6.066, 3.047, 6.518], [9.307, 4.295, 14.687], [5.695, 0.734, 10.192], [0.318, 7.854, 8.123], [0.245, 6.421, 8.897], [1.161, 10.048, 10.952], [8.157, 9.908, 6.589], [3.912, 9.978, 11.586], [4.162, 3.597, 8.576], [9.745, 2.719, 12.391], [4.472, 6.513, 13.343], [7.372, 3.883, 5.994], [3.384, 2.216, 8.177], [7.768, 0.681, 8.73], [3.17, 9.232, 7.481], [5.41, 7.195, 6.722], [3.956, 3.984, 10.113], [6.889, 6.32, 10.499], [1.114, 10.346, 12.515], [5.585, 6.609, 8.237], [2.811, 0.039, 6.588], [5.869, 4.292, 11.874], [9.612, 7.793, 7.003], [8.996, 4.578, 7.878], [4.389, 8.449, 6.79], [5.712, 3.369, 8.09], [4.452, 8.162, 13.401], [4.235, 10.486, 23.13], [1.797, 8.876, 20.005], [5.708, 10.487, 21.745], [0.107, 1.694, 18.148], [2.943, 8.744, 23.502], [8.228, 6.986, 21.55], [4.326, 6.004, 14.844], [6.401, 10.395, 18.286], [8.139, 10.47, 19.34], [8.231, 3.486, 21.551], [7.074, 8.584, 19.892], [4.236, 3.487, 23.132], [6.82, 5.24, 22.036], [4.181, 8.869, 19.328], [8.321, 3.412, 19.442], [5.703, 6.988, 21.742], [0.136, 1.736, 23.553], [0.136, 8.738, 23.555], [0.092, 4.59, 16.768], [10.298, 6.316, 15.609], [5.634, 1.826, 18.197], [6.938, 1.778, 19.906], [2.252, 5.239, 19.775], [2.982, 10.488, 21.544], [5.383, 8.736, 23.558], [1.124, 10.299, 17.964], [9.487, 3.486, 23.133], [1.74, 2.938, 17.618], [1.569, 5.241, 22.03], [9.774, 2.704, 16.541], [9.429, 1.559, 19.74], [7.423, 7.511, 17.619], [1.573, 1.739, 22.029], [0.452, 6.99, 21.74], [7.394, 5.243, 19.857], [6.823, 1.737, 22.038], [1.653, 1.703, 19.84], [8.85, 0.595, 17.473], [6.484, 8.18, 14.492], [5.675, 8.526, 17.975], [5.707, 3.488, 21.745], [10.13, 3.796, 18.721], [1.572, 8.739, 22.028], [0.456, 10.488, 21.739], [0.134, 5.238, 23.555], [5.381, 5.238, 23.558], [4.189, 1.693, 19.7], [2.889, 3.305, 19.416], [9.485, 6.988, 23.132], [8.234, 10.481, 21.552], [3.468, 2.369, 15.275], [4.002, 0.589, 17.382], [1.302, 7.523, 18.015], [2.972, 0.023, 19.3], [2.98, 3.489, 21.548], [9.49, 10.485, 23.131], [8.194, 5.24, 23.506], [8.196, 1.739, 23.507], [8.331, 6.992, 19.397], [2.94, 5.243, 23.501], [4.248, 0.056, 14.212], [7.374, 2.967, 17.71], [6.821, 8.737, 22.035], [2.976, 6.997, 21.546], [0.455, 3.49, 21.74], [2.944, 1.74, 23.501], [4.232, 6.989, 23.13], [5.384, 1.737, 23.558], [2.791, 7.204, 19.321], [9.59, 8.792, 19.068], [8.194, 8.737, 23.508], [0.585, 8.15, 14.656], [4.562, 0.919, 15.68], [8.904, 7.13, 16.534], [9.213, 5.936, 13.951], [3.054, 3.477, 16.56], [4.271, 3.508, 17.861], [8.548, 0.279, 13.213], [7.51, 9.656, 14.006], [6.112, 6.55, 13.036], [8.73, 1.673, 14.461], [2.205, 5.024, 16.355], [2.466, 2.479, 13.764], [0.909, 2.964, 14.436], [5.52, 8.792, 16.049], [3.211, 6.504, 16.151], [7.983, 6.946, 14.997], [8.078, 1.838, 16.337], [10.224, 10.087, 13.325], [2.284, 7.738, 15.402], [4.06, 6.926, 17.69], [10.008, 8.646, 16.498]]}, "structure_after_r2SCAN": {"cell_angstrom": [10.5, 10.5, 29.0], "elements": "O Si Si Si O O O Si O O O Si Si O Si O Si Si Si O Si O O Si O O O Si Si O O O O O Si O O Si O O Si O O O O Si O O Si O O O O Si O Si O O O Si Si O O Si O O O O O O O O Hf O O Hf O O O O Hf O O Hf Hf O Hf O O O Hf O Hf O O O O O Hf O Hf O O O Hf O O Hf O O Hf Hf O O Hf O O O O Hf Hf O O O O Hf O Hf O O Hf O O O Hf O O O Hf O Hf O O Hf Al Al Al Al O Al O O O O Al O O Al O Al O O O O", "tags": "11100011111001000110111001011001110001011000001100101011000001110010000121212211121221122211111221212111221211112122221122111122221211222222112111111111111111111111", "positions_angstrom": [[3.429, 3.247, 12.591], [4.218, 4.211, 11.64], [6.387, 7.382, 9.416], [1.159, 3.825, 6.23], [6.919, 7.622, 6.246], [6.469, 1.469, 6.468], [10.186, 4.009, 10.114], [9.464, 2.707, 10.781], [1.77, 1.091, 12.963], [7.92, 0.264, 11.515], [10.455, 6.864, 13.073], [8.874, 3.632, 6.556], [10.361, 4.846, 8.731], [9.461, 5.831, 17.704], [3.841, 4.795, 6.034], [1.033, 4.197, 7.817], [7.846, 0.888, 7.145], [7.306, 1.056, 10.251], [4.719, 9.925, 10.147], [4.77, 3.497, 5.635], [6.9, 5.447, 11.836], [10.019, 1.296, 10.176], [2.062, 9.081, 13.145], [8.081, 8.376, 7.13], [1.217, 0.791, 8.467], [8.342, 5.216, 12.388], [1.856, 8.238, 7.648], [0.408, 8.635, 17.786], [0.398, 0.049, 9.616], [8.982, 2.022, 6.849], [10.392, 9.069, 9.1], [3.747, 5.754, 12.043], [5.503, 8.497, 10.187], [6.214, 1.333, 15.967], [2.26, 1.358, 7.364], [3.602, 4.779, 7.633], [3.718, 9.927, 8.858], [9.813, 2.825, 14.012], [2.317, 4.683, 5.442], [7.856, 2.608, 10.471], [3.67, 9.464, 13.043], [7.567, 8.204, 8.689], [1.594, 2.268, 6.216], [10.159, 4.002, 5.604], [4.715, 6.122, 5.712], [6.066, 3.047, 6.518], [9.17, 4.18, 14.637], [5.694, 0.73, 10.182], [0.318, 7.854, 8.123], [0.245, 6.421, 8.897], [1.201, 10.063, 10.92], [8.157, 9.908, 6.589], [3.898, 9.96, 11.54], [4.162, 3.597, 8.576], [9.793, 2.692, 12.374], [4.506, 6.427, 13.268], [7.372, 3.883, 5.994], [3.384, 2.216, 8.177], [7.768, 0.681, 8.73], [3.17, 9.232, 7.481], [5.41, 7.195, 6.722], [3.907, 3.97, 10.092], [6.892, 6.259, 10.441], [1.089, 10.267, 12.49], [5.585, 6.609, 8.237], [2.811, 0.039, 6.588], [5.842, 4.21, 11.825], [9.612, 7.793, 7.003], [8.996, 4.578, 7.878], [4.389, 8.449, 6.79], [5.712, 3.369, 8.09], [4.48, 8.069, 13.292], [4.302, 10.284, 22.937], [1.834, 8.682, 19.808], [5.774, 10.285, 21.552], [0.164, 1.499, 17.955], [3.009, 8.542, 23.309], [8.294, 6.783, 21.358], [4.399, 5.881, 14.754], [6.429, 10.202, 18.134], [8.19, 10.27, 19.144], [8.297, 3.284, 21.359], [7.131, 8.368, 19.699], [4.302, 3.285, 22.94], [6.886, 5.037, 21.843], [4.227, 8.684, 19.169], [8.386, 3.222, 19.253], [5.769, 6.786, 21.55], [0.203, 1.534, 23.36], [0.202, 8.536, 23.362], [0.158, 4.391, 16.548], [10.364, 6.136, 15.426], [5.683, 1.643, 18.05], [7.001, 1.592, 19.721], [2.289, 5.043, 19.608], [3.048, 10.286, 21.351], [5.45, 8.533, 23.365], [1.18, 10.108, 17.771], [9.554, 3.284, 22.94], [1.803, 2.755, 17.43], [1.635, 5.039, 21.838], [9.83, 2.481, 16.329], [9.483, 1.361, 19.541], [7.496, 7.311, 17.438], [1.639, 1.536, 21.836], [0.518, 6.788, 21.547], [7.453, 5.045, 19.67], [6.889, 1.535, 21.845], [1.696, 1.504, 19.645], [8.882, 0.395, 17.291], [6.53, 8.074, 14.368], [5.734, 8.313, 17.842], [5.774, 3.286, 21.553], [10.179, 3.585, 18.503], [1.638, 8.537, 21.835], [0.523, 10.286, 21.546], [0.2, 5.036, 23.362], [5.447, 5.036, 23.366], [4.241, 1.504, 19.548], [2.93, 3.108, 19.243], [9.552, 6.785, 22.939], [8.3, 10.279, 21.359], [3.496, 2.276, 15.153], [4.011, 0.431, 17.234], [1.378, 7.326, 17.822], [3.031, -0.168, 19.11], [3.046, 3.287, 21.355], [9.557, 10.282, 22.939], [8.26, 5.037, 23.313], [8.263, 1.537, 23.314], [8.408, 6.787, 19.206], [3.006, 5.041, 23.309], [4.241, -0.063, 14.131], [7.434, 2.783, 17.536], [6.887, 8.535, 21.843], [3.042, 6.794, 21.353], [0.521, 3.287, 21.547], [3.01, 1.538, 23.308], [4.299, 6.787, 22.938], [5.45, 1.535, 23.365], [2.836, 7.009, 19.148], [9.658, 8.598, 18.889], [8.26, 8.534, 23.316], [0.624, 7.964, 14.475], [4.559, 0.821, 15.556], [8.974, 6.948, 16.366], [9.25, 5.789, 13.796], [3.128, 3.377, 16.439], [4.336, 3.35, 17.73], [8.555, 0.158, 13.128], [7.466, 9.613, 13.939], [6.145, 6.464, 12.941], [8.743, 1.54, 14.343], [2.273, 4.904, 16.248], [2.417, 2.465, 13.721], [0.9, 3.097, 14.419], [5.553, 8.595, 15.934], [3.253, 6.383, 16.019], [8.084, 6.886, 14.806], [8.095, 1.656, 16.184], [10.191, 9.89, 13.237], [2.335, 7.592, 15.222], [4.124, 6.742, 17.551], [10.079, 8.458, 16.331]]}, "run_times": ["melt and quench of 2 cells with the learned potential PET-MAD, 64 runs (164 atoms): 2,243 to 5,578 s each on 4 vCPUs (AMD EPYC, Intel Xeon).", "r²SCAN relaxation, 128 runs (164 atoms): 92 to 671 s each on 16 vCPUs (AMD EPYC, Intel Xeon).", "HSE06 single point, 4 runs (164 atoms): 344 to 856 s each on 16 vCPUs (AMD EPYC, Intel Xeon)."]}